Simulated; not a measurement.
{"formula": "Pr3Si2O7Cl3", "space_group": "P2_1", "property": "Pockels effect", "method": {"name": "r²SCAN perturbation theory for χ⁽²⁾, the Raman tensors, the Born charges and the vibrations at Γ, in a clamped cell at 0 K and at low optical frequency", "program": "Our DFT code, with our own scripts for combining those by Veithen, Gonze and Ghosez's formula", "known_error": "In our tests on ten bulk crystals with gaps over 1.5 eV in r²SCAN, a main entry was typically 16% from the measured one and 0.6 to 1.3 times it, but three or four times off against films of AlN and GaN, and other entries were rougher."}, "notes": ["r is in Voigt's notation, with x along a, y along b and z normal to both. Symmetry gives the entries that aren't listed, and all change sign in the inverted crystal.", "Each largest value is over all polarisations of the light and directions of the field. The field's sense, which isn't given, is the one that makes r positive, and its parts' signs follow that.", "A field E changes the refractive index n by −n³rE/2.", "The electrons' and the ions' parts are given for the six largest entries only.", "The tests that give the known error had no compound of Pr.", "The remaining notes are on the crystal's structure and ground state.", "Pr is calculated as trivalent, with its 4f electrons held in the core, so their moment and levels are left out. Its PAW file is pslibrary's, regenerated with an added f projector that was set by agreement with VASP.", "Pr's filled 4f level can really lie above the anions' bands, and narrow the gap greatly.", "The gap in r²SCAN is usually too narrow, unless a real 4f level lies inside it."], "values": {"largest_r_pm_per_V": 1.56, "largest_n3r_pm_per_V": 10.4, "largest_n3r_over_the_permittivity_along_the_field_pm_per_V": 0.89, "of_the_largest_r": {"light_polarised": "at θ = 45° from z and φ = 117° from x", "field": "at θ = 54° from z and φ = 129° from x", "electrons_part_pm_per_V": 0.09, "ions_part_pm_per_V": 1.47, "clamped_permittivity_along_the_field": 11.9}, "of_the_largest_n3r_over_the_permittivity": {"light_polarised": "at θ = 46° from z and φ = 117° from x", "field": "at θ = 49° from z and φ = 137° from x", "refractive_index": 1.884, "r_pm_per_V": 1.55, "electrons_part_pm_per_V": 0.11, "ions_part_pm_per_V": 1.44, "clamped_permittivity_along_the_field": 11.6, "vibrations_that_give_most": [{"frequency_cm-1": 227, "part_pm_per_V": 0.33, "kinetic_energy": "65% on O, 20% on Pr and 10% on Si"}]}, "r_pm_per_V": {"r41": 1.03, "r32": -0.88, "r63": 0.84, "r52": 0.71, "r43": -0.65, "r22": -0.59, "r61": 0.31, "r12": 0.15}, "electrons_parts_pm_per_V": {"r41": 0.25, "r32": -0.07, "r63": 0.24, "r52": 0.24, "r43": -0.07, "r22": 0.39}, "ions_parts_pm_per_V": {"r41": 0.78, "r32": -0.82, "r63": 0.6, "r52": 0.47, "r43": -0.58, "r22": -0.99}, "refractive_indices_for_light_polarised": {"along b": 1.873, "at θ = 3° from z and φ = 0° from x": 1.888, "at θ = 87° from z and φ = 180° from x": 1.907}}, "structure": {"cell": {"a": 5.329, "b": 12.132, "c": 7.968, "beta": 110.73}, "sites": [["Pr", "2a", 0.1115, 0, 0.0802], ["Pr", "2a", 0.1755, 0.4775, 0.4697], ["Pr", "2a", 0.3562, 0.7539, 0.7977], ["Si", "2a", 0.2208, 0.1629, 0.4351], ["Si", "2a", 0.4303, 0.0507, 0.8166], ["O", "2a", 0.0445, 0.5943, 0.6925], ["O", "2a", 0.129, 0.289, 0.4026], ["O", "2a", 0.2238, 0.9479, 0.8035], ["O", "2a", 0.2559, 0.1224, 0.638], ["O", "2a", 0.2834, 0.5132, 0.1929], ["O", "2a", 0.4429, 0.112, -0.002], ["O", "2a", 0.47, 0.1253, 0.3759], ["Cl", "2a", 0.0152, 0.755, 0.0048], ["Cl", "2a", 0.2871, 0.8781, 0.4425], ["Cl", "2a", 0.3754, 0.3817, 0.8332]], "relaxed_in": "r²SCAN", "starting_structure": "a measured one from the Crystallography Open Database"}, "ground_state": {"method": "r²SCAN", "program": "our DFT code", "energy_above_hull_meV_per_atom": 1, "magnetic_order_without_4f_moments": "none"}, "notes_on_the_results": {"notes": ["The electrons' response keeps r²SCAN's own gap, which is about 5.5 eV on its k-mesh, though a mesh can miss the band edges. The cell is clamped, as above its acoustic resonances, so the part that a piezoelectric strain adds is left out.", "The product n³r is largest for about the same light and field as r."]}, "run_times": {"this_property": ["Our DFT code, r²SCAN DFPT Raman tensors and χ⁽²⁾ with their ground state (30 atoms, 12 k-points, 48-point k-mesh for the field's response in a reduced basis): 32 min on 16 vCPUs (Intel Xeon).", "Our DFT code, r²SCAN DFPT Γ-point phonons, permittivity and Born charges with their ground state (30 atoms, 24 k-points, 96-point k-mesh for the field's response in a reduced basis): 38 min on 16 vCPUs (Intel Xeon).", "Together these used 19 vCPU-hours."]}}